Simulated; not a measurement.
{"formula": "GaTaO4", "space_group": "P2/c", "property": "point defect", "of": {"defect": "Ga vacancy"}, "method": {"name": "r²SCAN supercell at one k-point, searched from several starting structures in PBEsol, corrected for its size, and set against HSE06's band edges, with the energies of the states that are stable or nearly so from a larger supercell of 192 atoms", "program": "VASP 6.6.1, with our DFT code for the band edges and the permittivity, and pydefect 0.10.1 for the correction", "known_error": "This sort of defect wasn't checked systematically, but donors' levels deeper than 0.1 eV were 0.4 eV from measured ones on average, and anion vacancies' 0.6 eV; formation energies were 0.5 eV off for Schottky and Frenkel pairs, nearly all in halides, and a like calculation of neutral oxygen vacancies was 0.8 eV off; those tests had no larger supercell."}, "notes": ["Charges from +3 to −3 were calculated, in a supercell of 96 atoms whose images lie 10.7 Å apart. There, at one mean-value k-point, away from Γ, VASP relaxed 45 defect structures with PBEsol, and then, with r²SCAN, the best at each charge that the defect held. A relaxation stops, often at its first step in the second functional, once it is predicted to gain under 4 meV more in the first or 8 meV in the second, and that gain is counted. One that runs out of steps may have up to 50 meV left. The size correction (after Kumagai and Oba) uses a static permittivity of 19 to 26 by axis.", "At a charge of −1 or above, the vacancy's holes can bond the anions around it in many ways. So further starting structures brought those anions together, or moved one towards the empty site. The most promising new structures, if any, were also relaxed in r²SCAN, and count where it finds them clearly lower. A still lower one isn't ruled out.", "Each charge's spin was chosen at a k-point that splits degenerate levels, and in PBEsol unless another came close there, so a higher one may be the true one. Only the nearest neighbours are listed, so longer bonds may be left out. In such a compound of Ta, HSE06's gap may be too wide as well as too narrow, and the levels' depths err with it. The edges' error also passes into the formation energies of charged states, and of those with a shallow or localised carrier.", "The remaining notes are on the crystal's structure and ground state.", "In a wide-gap oxide of Ti, V, Nb, Ta, Mo or W, the gap in r²SCAN is typically 0 to 15% below the measured edge of absorption, by our tests."], "caution": "Some of these results are doubtful; see the notes after them.", "structure": {"cell": {"a": 4.595, "b": 5.574, "c": 4.966, "beta": 90.53}, "sites": [["Ga", "2e", 0, 0.1617, 0.25], ["Ta", "2f", 0.5, 0.6797, 0.25], ["O", "4g", 0.229, 0.1139, 0.9206], ["O", "4g", 0.2718, 0.386, 0.4194]], "relaxed_in": "r²SCAN", "starting_structure": "a calculated one from the Materials Cloud three-dimensional crystals database, as copied in the data set Massive Atomic Diversity"}, "values": {"host_band_gap_eV": 5.14, "stable_charges": null, "transition_levels": [{"charges": "0/-1", "above_valence_band_eV": null, "below_conduction_band_eV": null}, {"charges": "-1/-3", "above_valence_band_eV": 1.45, "below_conduction_band_eV": 3.69}], "formation_energy_with_fermi_level_at_valence_band_top_eV": {"+2": 3.64, "+1": 4.88, "0": null, "-1": 7.65, "-3": 10.55}, "formation_energy_with_fermi_level_in_mid_gap_eV": 2.84, "growth_for_these_energies": {"favours_the_defect": "most", "chemical_potentials_from_elements_at_0_K_eV": {"Ga": -3.66}, "in_equilibrium_with": ["O₂ gas at 1000 K and 1 bar", "solid Ta₂O₅ (structure by analogy)"]}, "opposite_growth": {"chemical_potentials_from_elements_at_0_K_eV": {"Ga": 0.0}, "in_equilibrium_with": ["elemental Ga"], "adds_to_formation_energy_eV": 3.66}}, "ground_state": {"method": "r²SCAN", "program": "our DFT code", "energy_above_hull_meV_per_atom": 0, "magnetic_order": "none"}, "notes_on_the_results": {"notes": ["Aligned by the mean electrostatic potential, HSE06's valence-band top lies 0.75 eV below r²SCAN's, and its conduction-band bottom 0.32 eV above r²SCAN's, whose gap is 4.07 eV with the supercell's settings. These values leave out spin–orbit coupling, which hardly changes the ground state's gap. Unless it is said below, a deep level stays put while those edges move, so its depth changes by that edge's shift.", "With r²SCAN, VASP also relaxed the states that are stable or nearly so in a larger supercell, of 192 atoms whose images lie 13.5 Å apart, and corrected them likewise. That changed their energies by +0.01 eV at +3, +0.14 eV at +2, +0.11 eV at +1, +0.06 eV at −1, +0.06 eV at −2, +0.05 eV at −2 with the hole trapped and +0.11 eV at −3. The results include those changes, while the structures, the relaxation that follows a capture and any other state's energy are the first cell's. Counting from the valence-band top, the first cell alone gave (+2/+1) at 1.27 eV; (+1/−1) unsettled at 1.41 eV; (−1/−3) at 1.43 eV. Not all of that is settled. A still larger cell might move the formation energy by up to as much again, either way.", "The level (0/−1) isn't settled: at a charge of 0, its hole might trap itself in so polar a crystal, and no distortion that would trap it was calculated. Whatever that state's energy, the charges +1 and −1 cross 1.38 eV above the valence-band top and 3.76 eV below the conduction-band bottom, so the acceptor level is at least that deep. The level (−1/−3) takes more than one electron at once (negative U), and there the charge −2 lies 0.17 eV higher with its hole self-trapped (and its self-interaction taken out).", "At a charge of −3, its 6 nearest O (at first 1.95 to 2.04 Å away) move about 0.15 Å outwards. At a charge of −1, its 6 nearest O (at first 1.95 to 2.04 Å away) move by up to 0.3 Å outwards and 0.1 Å inwards, and two O have formed a bond of 1.46 Å. At a charge of +1, with two unpaired electrons and 82% of the atoms' spin on two O, one O atom nearby moves 2.0 Å, into the empty site, and then has 1 O at 1.25 Å. At a charge of +2, with one unpaired electron and 73% of the atoms' spin on two O, one O atom nearby moves 1.8 Å, into the empty site, and then has 2 O at 1.34 to 1.39 Å.", "At a charge of +3 it or the atoms near it can rearrange, but the best such structure that was found misses being stable by 0.27 eV where it comes nearest: one O atom nearby moves 2.4 Å, into the empty site, and then has 3 O at 1.41 to 1.64 Å.", "The following capture's numbers are only for information, and aren't settled, since one of its two states is never stable. At a charge of −2 the defect can capture an electron from the conduction-band bottom, which frees 3.86 eV. The atoms then move, by 2.8 amu^½ Å in mass-weighted distance, and give 1.28 eV to phonons, so the emission peaks at 2.59 eV. Of that relaxation, 0.35 eV is the correction for the cell's size, mostly for the ions' polarisation beyond it. The motion and its forces are only those within the cell. By the forces that set off that motion, the phonons' mean energy is 62 meV, and so the Huang–Rhys factor is 21. That makes the band 0.66 eV wide at half its height in the cold, and 0.73 eV at 300 K. The two states' parabolas cross 1.3 eV up, which is the classical barrier to capture without light. Any error in HSE06's gap passes into these energies. This capture is at the level (−2/−3), 1.28 eV above the valence-band top and 3.86 eV below the conduction-band bottom. That isn't among the levels above, since the state at a charge of −2 misses being stable by 0.17 eV where it comes nearest. In that state the hole traps itself. 69% of its orbital is on one O, with 7% on another O nearby. The first O's bond to Ta, of 1.80 Å, lengthens by 0.18 Å, and its bond to Ga, of 1.92 Å, lengthens by 0.09 Å.", "These further numbers aren't settled. A state at a charge of 0 isn't counted, since this method can't put a further, loosely held hole on the same footing as the trapped first one. If it is counted, then by r²SCAN's own states, at +3, +2, +1, 0, −1, −2 and −3, without the trapped one, (+1/0) lies 1.31 eV above the valence-band top, (0/−3) lies 1.45 eV above the valence-band top and the metastable (0/−1) lies 1.46 eV above the valence-band top.", "With the Fermi level at the valence-band top, Ta on Ga's site and a distant vacancy of Ta together cost 4.2 eV less, so there this vacancy may turn into such a pair. Whether a charge more positive than 0 is stable isn't known, since that turns on an energy that this method can't give.", "These numbers aren't settled, and are only for information. The charges that came out stable are +2, +1, −1 and −3. With the Fermi level at the valence-band top, the formation energy came out at 3.91 eV at a charge of +3 and 7.60 eV or less at 0. A bound isn't a run's energy, but that of the next charge with a weakly bound carrier added. Counted from the valence-band top, the runs put the level (+2/+1) at 1.24 eV and the level (+1/−1) at 1.38 eV.", "With the Fermi level at the valence-band top, the formation energy is 9.27 eV at a charge of −2. By these runs that charge is never stable.", "O₂ is taken as no richer than at 1000 K and 1 bar, and all else is at 0 K. With the Fermi level less than 1.63 eV below the conduction-band bottom its energy is below zero, so it would form until it had pushed the Fermi level back."]}, "run_times": {"this_property": ["Our DFT code, r²SCAN single point (12 atoms, 72 k-points): 7 s on 4 vCPUs (Intel Xeon 6975P-C).", "Our DFT code, HSE06 single point with band energies (12 atoms, 48 k-points, bands at 11 k-points): 92 s on 16 vCPUs (AMD EPYC).", "Our DFT code, r²SCAN single point with band energies (12 atoms, 160 k-points, bands at 4 k-points): 10 s on 4 vCPUs (AMD EPYC).", "Our DFT code, r²SCAN DFPT Γ-point phonons, permittivity and Born charges with their ground state (12 atoms, 72 k-points, further k-points of its own for the field's response): 22 s on 16 vCPUs (AMD EPYC).", "pydefect, finite-size charge corrections, 67 runs: 2 to 5 s each on 4 vCPUs, summing to 2.8 min.", "Its runs, timed or not, include those on the perfect crystal, and any on an element, but not those behind its hull of competing phases."]}}